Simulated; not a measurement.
{"material": "amorphous Hf₃₃La₃₀Al₂₉Si₈ oxide", "family": "amorphous high-κ oxides", "design": {"base": "Hf", "second": "Al", "second_percent": 29, "third": "Si", "third_percent": 8, "fourth": "La", "fourth_percent": 30, "nitrogen": 0}, "nominal_atomic_percent": {"Al": 10.72, "Hf": 12.2, "La": 11.09, "O": 63.03, "Si": 2.96}, "method": "One cell of this glass, which learned potentials quenched from the melt and DFT then relaxed. One cell's values scatter about the glass's. Springs kept the hot anions from pairing. So fast a quench leaves more disorder than a real glass has, and the composition may really crystallise or unmix. VASP then calculated the cells in r²SCAN+rVV10 at one k-point, without spin. A learned potential proposes how the ions follow a strain or a field, and directions in which it slides are pinned. That can leave one cell's modulus a fifth too high. The moduli are Voigt's averages, an upper bound. Neighbours are counted within 1.32 times the cation's usual distance to its three nearest anions, and their means are over the cations. The mean bond length averages each kind of bond's median. The formation energy is from the elements' crystals and molecules, with no correction. The electrons' responses are plain r²SCAN's. The spectrum is of independent electrons on a finer mesh, with the empty bands raised by HSE06's shift. Tauc's line is fitted where α is 30,000 to 200,000 per cm, and no gap is given where it ends well below the cells' lowest transitions. The index is at 633 nm, from ε∞ in a finite field, with that spectrum's dispersion.", "check_against_measurements": {"summary": "Against measurements on dense films and bulk glasses of oxides and oxynitrides, this method's mean error, and its root-mean-square error in a change, were: density 1% low and 5% (45 cases); Young's modulus 18% low and 21% (29 cases); index 1% high and 3% (34 cases); dielectric constant κ 3% low and 37% (76 cases); Tauc gap 13% low and 23% (31 cases, and 1 with no value). Over amorphous materials of all sorts, they were 1% high and 2% for 50 bond lengths, and 1% high and 13% for 53 coordination numbers. No formation energy or thermal conductivity was compared.", "properties": {"density": {"bar": "met", "least_change_taken_as_resolved": "12%"}, "Young's modulus": {"bar": "missed, with an error in a change of 21% (23% among films), against a bar of 11% and 64% for predicting no change", "least_change_taken_as_resolved": "26%"}, "refractive index": {"bar": "missed, with an error in a change of 4.1% among films, against a bar of 3.5% and 19% for predicting no change", "least_change_taken_as_resolved": "7%"}, "dielectric constant κ": {"bar": "missed, with an error in a change of 37% (45% among films), against a bar of 15% and 90% for predicting no change", "least_change_taken_as_resolved": "57%"}, "Tauc gap": {"bar": "missed, with an error in a change of 23%, against a bar of 9% and 39% for predicting no change", "least_change_taken_as_resolved": "26%"}, "mean bond length": {"bar": "missed, with an error in a change of 2.7% among films, against a bar of 2% and 22% for predicting no change", "least_change_taken_as_resolved": "4%"}, "mean coordination number": {"bar": "missed, with an error in a change of 13% (15% among films), against a bar of 10% and 69% for predicting no change", "least_change_taken_as_resolved": "17%"}}}, "known_limit": "In the comparison with measurements, five of nine films with much La or Zr had a calculated κ of 1.6 to 1.8 times the measured one, though two of LaLuO₃ had a third too little. So a rise in κ that comes from adding either may not be real.", "atoms_in_the_cell": {"Al": 11, "Hf": 12, "La": 11, "O": 63, "Si": 3}, "density_g_per_cm3": 6.434, "youngs_modulus_gpa": 112.785, "mean_coordination": 5.838, "mean_bond_length_angstrom": 2.163, "formation_energy_ev_per_atom": -3.557, "static_dielectric_constant": 17.512, "refractive_index": 1.946, "tauc_gap_ev": 5.699, "bulk_modulus_gpa": 106.165, "shear_modulus_gpa": 42.627, "electronic_dielectric_constant": 3.698, "hse06_gap_between_levels_at_gamma_ev": 5.02, "failures": [], "structure_from_the_learned_potential": {"cubic_cell_side_angstrom": 10.968, "positions_angstrom": {"Al": [[1.901, 8.876, 10.883], [6.107, 9.747, 7.393], [9.34, 4.895, 7.797], [0.245, 0.085, 6.644], [10.524, 5.375, 2.481], [5.742, 5.401, 0.624], [0.796, 6.124, 5.805], [10.287, 7.701, 9.796], [1.185, 8.264, 7.727], [4.245, 2.834, 1.283], [7.229, 7.154, 9.392]], "Hf": [[6.579, 4.905, 6.681], [3.061, 5.541, 3.116], [1.192, 2.947, 4.648], [6.687, 10.582, 10.01], [1.406, 2.666, 1.362], [8.597, 8.401, 1.509], [3.402, 4.292, 6.381], [1.0, 8.078, 2.993], [8.284, 1.553, 7.597], [6.872, 0.759, 1.94], [8.545, 3.227, 4.537], [3.102, 10.396, 8.591]], "La": [[9.645, 0.169, 3.869], [4.123, 7.689, 5.699], [9.14, 7.91, 6.088], [3.475, 6.244, 9.4], [6.82, 5.94, 3.403], [4.973, 2.4, 9.087], [10.439, 10.953, 10.45], [8.382, 3.259, 0.093], [1.366, 2.637, 8.714], [5.219, 1.644, 4.94], [4.422, 8.674, 1.862]], "O": [[8.932, 10.455, 1.543], [7.424, 2.898, 8.811], [10.463, 1.219, 7.82], [1.556, 1.39, 3.049], [7.184, 6.475, 5.669], [8.531, 3.783, 6.683], [9.155, 4.943, 3.609], [0.188, 7.477, 4.861], [5.851, 6.397, 10.148], [4.409, 9.427, 7.264], [3.335, 7.74, 0.17], [7.183, 4.696, 1.288], [5.275, 1.882, 2.376], [10.269, 2.287, 4.875], [4.925, 3.926, 0.053], [0.418, 6.352, 9.781], [3.078, 3.723, 2.267], [8.276, 8.818, 3.76], [10.114, 4.182, 9.257], [4.705, 6.015, 1.963], [0.423, 3.742, 2.824], [2.277, 8.358, 9.08], [4.745, 10.813, 9.715], [6.652, 3.942, 4.782], [4.846, 5.914, 7.298], [8.488, 0.212, 9.281], [1.757, 5.045, 4.791], [7.925, 5.938, 8.248], [2.016, 9.225, 1.67], [1.404, 4.156, 10.751], [3.512, 10.742, 4.192], [6.761, 1.439, 0.05], [10.73, 2.051, 0.365], [6.457, 0.453, 7.803], [6.777, 8.787, 8.747], [3.209, 4.088, 8.452], [6.506, 10.743, 3.716], [5.182, 3.292, 6.823], [10.348, 5.824, 6.761], [1.989, 6.893, 6.891], [1.383, 3.552, 6.651], [6.415, 9.941, 0.919], [1.806, 10.59, 10.143], [0.819, 9.98, 3.844], [6.956, 7.458, 1.656], [2.901, 7.598, 3.649], [10.441, 8.295, 8.165], [10.039, 7.321, 2.314], [0.061, 8.733, 10.965], [8.626, 7.694, 10.412], [3.021, 2.0, 0.324], [8.221, 2.015, 2.805], [4.288, 5.478, 4.779], [3.275, 2.811, 4.991], [1.474, 9.917, 7.207], [9.832, 10.226, 5.955], [6.907, 9.304, 5.925], [10.043, 5.005, 0.763], [5.643, 8.236, 3.935], [3.108, 1.293, 8.015], [1.243, 6.129, 2.319], [7.783, 1.494, 5.628], [1.335, 0.889, 5.458]], "Si": [[1.97, 0.151, 4.095], [0.048, 4.958, 10.45], [6.81, 9.272, 4.307]]}}, "structure_relaxed_by_dft": {"cubic_cell_side_angstrom": 10.929, "positions_angstrom": {"Al": [[1.961, 8.855, 10.834], [6.139, 9.769, 7.36], [9.371, 4.879, 7.763], [0.264, 0.034, 6.586], [10.45, 5.346, 2.435], [5.875, 5.632, 0.717], [0.769, 6.123, 5.7], [10.27, 7.665, 9.798], [1.207, 8.193, 7.73], [4.304, 2.989, 1.297], [7.258, 7.186, 9.329]], "Hf": [[6.556, 4.784, 6.814], [3.017, 5.573, 3.106], [1.195, 2.917, 4.579], [6.69, 10.573, 9.994], [1.465, 2.646, 1.323], [8.426, 8.355, 1.527], [3.357, 4.248, 6.383], [0.92, 8.054, 2.889], [8.263, 1.643, 7.562], [6.799, 0.818, 1.955], [8.53, 3.215, 4.519], [3.129, 10.331, 8.524]], "La": [[9.557, 0.149, 3.861], [4.079, 7.616, 5.754], [9.091, 7.859, 6.092], [3.51, 6.077, 9.539], [6.703, 5.869, 3.528], [4.888, 2.404, 9.143], [10.418, 10.858, 10.449], [8.3, 3.26, 0.049], [1.32, 2.559, 8.673], [5.177, 1.631, 4.972], [4.323, 8.758, 1.965]], "O": [[8.954, 10.389, 1.537], [7.264, 3.082, 8.683], [10.417, 1.178, 7.736], [1.574, 1.365, 2.98], [7.099, 6.402, 5.774], [8.6, 3.722, 6.668], [9.122, 4.939, 3.63], [0.117, 7.437, 4.741], [5.885, 6.443, 10.071], [4.454, 9.445, 7.173], [3.348, 7.72, 0.245], [7.145, 4.586, 1.361], [5.269, 1.99, 2.435], [10.24, 2.251, 4.807], [4.902, 4.146, 0.067], [0.4, 6.296, 9.693], [3.046, 3.739, 2.277], [8.162, 8.7, 3.699], [10.105, 4.099, 9.197], [4.671, 6.021, 2.03], [0.403, 3.703, 2.743], [2.36, 8.283, 9.038], [4.753, 10.716, 9.68], [6.635, 3.891, 4.87], [4.801, 5.809, 7.338], [8.45, 0.492, 9.387], [1.701, 5.0, 4.732], [7.997, 5.941, 8.259], [2.028, 9.279, 1.663], [1.431, 4.154, 10.706], [3.491, 10.623, 4.066], [6.593, 1.48, 0.064], [10.786, 2.016, 0.259], [6.484, 0.5, 7.807], [6.855, 8.819, 8.686], [3.145, 4.025, 8.448], [6.451, 10.691, 3.681], [5.117, 3.23, 6.824], [10.327, 5.824, 6.707], [1.959, 6.865, 6.798], [1.363, 3.495, 6.596], [6.494, 9.876, 0.947], [1.829, 10.555, 10.074], [0.755, 9.931, 3.774], [6.85, 7.22, 1.54], [2.804, 7.596, 3.657], [10.422, 8.289, 8.173], [9.927, 7.281, 2.227], [0.164, 8.64, 0.024], [8.608, 7.746, 10.393], [3.156, 2.065, 0.298], [8.183, 2.012, 2.785], [4.232, 5.452, 4.781], [3.259, 2.788, 4.953], [1.499, 9.835, 7.161], [9.814, 10.119, 5.915], [6.935, 9.309, 5.901], [9.969, 4.972, 0.716], [5.577, 8.181, 3.965], [3.107, 1.264, 7.954], [1.2, 6.106, 2.25], [7.78, 1.464, 5.604], [1.347, 0.839, 5.388]], "Si": [[1.948, 0.104, 4.008], [0.05, 4.908, 10.391], [6.746, 9.227, 4.303]]}}, "run_times": ["melt and quench on the learned potential PET-MAD-S 1.6, 6 runs (100 to 103 atoms): 5,113 to 9,048 s each on 4 vCPUs (AMD EPYC).", "r²SCAN+rVV10 relaxation in VASP, 6 runs (100 to 103 atoms): 342 to 4,093 s each on 16 vCPUs (AMD EPYC, Intel Xeon).", "r²SCAN response to a field in VASP, 4 runs (100 to 103 atoms): 1,158 to 3,073 s each on 16 vCPUs (AMD EPYC, Intel Xeon).", "r²SCAN+rVV10 force constants in VASP, 4 runs (100 to 103 atoms): 616 to 2,766 s each on 16 vCPUs (AMD EPYC, Intel Xeon).", "r²SCAN+rVV10 elastic constants in VASP, 6 runs (100 to 103 atoms): 1,207 to 3,903 s each on 16 vCPUs (AMD EPYC, Intel Xeon).", "HSE06 levels in VASP, 4 runs (100 to 103 atoms): 375 to 533 s each on 16 vCPUs (AMD EPYC).", "r²SCAN optical spectrum in VASP, 4 runs (100 to 103 atoms): 1,059 to 1,242 s each on 16 vCPUs (AMD EPYC)."]}